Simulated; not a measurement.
{"formula": "Ta2O5", "space_group": "Cm", "property": "large polarons", "method": {"name": "r²SCAN, by Fröhlich's model and Feynman's solution of it, from the band masses, the Born charges and the vibrations at Γ", "program": "dft", "known_error": "In our tests on six simple semiconductors and halides, the electrons' coupling lay within 20% of the value that follows from measurements in five (listed by Devreese, arXiv:cond-mat/0004497) and was half of it in CuCl (whose measured phonon we took from memory), and holes, edges of d or f bands and compounds of Pb, Bi or Po weren't tested."}, "notes": ["Spin–orbit coupling is left out. Where an edge is made of the levels of Ta, other than s levels, it can change that carrier's mass severalfold, and the other values change with the mass.", "Masses are in electron masses, at the polar phonons' energy from each band edge, and α is the Fröhlich coupling. The model leaves out short-range forces, which can trap a carrier whatever its α.", "Here k is in the reciprocal vectors of the cell that is given.", "The remaining notes are on the crystal's structure and ground state.", "In a wide-gap oxide of Ti, V, Nb, Ta, Mo or W, the gap in r²SCAN is typically 0 to 15% below the measured edge of absorption, by our tests."], "caution": "Some of these results are doubtful; see the notes after them.", "values": {"electron_frohlich_coupling": 4.17, "electron_polaron_binding_meV": 329, "electron_polaron_mass_m_e": 10, "hole_frohlich_coupling": 4.0, "hole_polaron_binding_meV": 312, "hole_polaron_mass_m_e": 9.3, "mean_longitudinal_polar_phonon_meV": 74}, "structure": {"cell": {"a": 12.646, "b": 6.989, "c": 7.149, "beta": 121.84}, "sites": [["Ta", "2a", 0, 0, 0], ["Ta", "2a", 0.0483, 0, 0.5536], ["Ta", "2a", 0.4796, 0, 0.4523], ["Ta", "2a", 0.5438, 0, 0.0457], ["Ta", "4b", 0.2739, 0.2641, 0.0405], ["O", "2a", 0.0739, 0, 0.3191], ["O", "2a", 0.3158, 0, 0.161], ["O", "2a", 0.5091, 0, 0.7394], ["O", "2a", 0.5946, 0, 0.3662], ["O", "2a", 0.7285, 0, 0.1449], ["O", "2a", 0.8262, 0, 0.9456], ["O", "2a", 0.9562, 0, 0.7042], ["O", "4b", 0.1249, 0.208, 0.0603], ["O", "4b", 0.165, 0.1948, 0.737], ["O", "4b", 0.4239, 0.2005, 0.9943], ["O", "4b", 0.4255, 0.269, 0.3751]], "relaxed_in": "r²SCAN", "starting_structure": "a calculated one from the Materials Project"}, "ground_state": {"method": "r²SCAN", "program": "dft", "energy_above_hull_meV_per_atom": 56, "magnetic_order": "none"}, "notes_on_the_results": {"notes": ["ε∞ is 4.83 and ε₀ is 28.7, and 1/ε∞ − 1/ε₀, as a mean over directions, is 0.172. The longitudinal polar modes that screen most lie between 34 and 111 meV. One mean stands for them only roughly.", "Electrons, at a point near k = (0, 0.39, 0.5): the conductivity mass is 3.6, and α uses ⟨√m⟩² = 3.0. Summed over the polar modes, α is 4.17, and with a mean phonon of 74 meV the length √(ħ/2mω) is 4.1 Å. The polaron is bound by 329 meV, and its mass is 10. So heavy a carrier, with so short a length, may really be a small polaron, which this model doesn't describe.", "Holes, at a point near k = (0.72, 0, −0.68): the conductivity mass is 3.5, and α uses ⟨√m⟩² = 2.7. Summed over the polar modes, α is 4.00, and with a mean phonon of 74 meV the length √(ħ/2mω) is 4.4 Å. The polaron is bound by 312 meV, and its mass is 9.3. So heavy a carrier, with so short a length, may really be a small polaron, which this model doesn't describe.", "Each band within 0.12 eV of an edge is calculated out to 0.4 Å⁻¹ from it, and interpolated smoothly between the calculated directions. The conductivity mass is from the carriers' mean squared speed in those bands, by Boltzmann's weights. Their kT is set to two fifths of the phonons' energy, so that a parabolic band's current would be carried at that energy.", "For the coupling and the range of masses, a band is taken as a parabola in each direction, which understates α and the polaron's mass where it flattens further out. Where it doesn't reach the phonons' energy, the parabola is fitted where it comes nearest to that, and is rough. In the coupling, a split-off band counts by its Boltzmann factor at 300 K, or is left out if it's over 0.04 eV away and flat in some direction. A polaron's mass is the conductivity mass times the factor that Feynman's whole solution gives for the ellipsoid that best fits its band.", "The remaining notes are on the crystal's structure and ground state.", "The crystal's relaxation began in space group P1 with 21 atoms in the primitive cell, and ended within 0.03 Å of the higher symmetry of space group Cm.", "The crystal lies 56 meV per atom above another structure of this formula, one built by analogy with a form of Nb₂O₅, in space group C2/c.", "Another structure of this formula, one from the Materials Project in space group C2/m, lies 42 meV per atom below the crystal."]}, "run_times": {"this_property": ["r²SCAN DFPT Γ-point phonons, permittivity and Born charges with their ground state (21 atoms, 48 k-points, further k-points of its own for the field's response): 58 s on 16 vCPUs (AMD EPYC).", "r²SCAN single point with band energies, 5 runs (21 atoms, 48 k-points): from 6 s (bands at 8 k-points) to 32 s (bands at 393 k-points) on 16 vCPUs (AMD EPYC), summing to 80 s.", "r²SCAN single point with band energies, 2 runs (21 atoms, 48 k-points, bands at 1 k-point): 37 to 39 s each on 4 vCPUs (Intel Xeon).", "Together these used 42 vCPU-minutes."]}}